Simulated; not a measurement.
{"formula": "NiO2", "space_group": "R-3m", "property": "Seebeck coefficient against doping and temperature", "of": {"carriers": "electrons"}, "method": {"name": "Boltzmann equation at a constant relaxation time, on r²SCAN+U's bands with spin–orbit coupling and without rVV10", "program": "The DFT code and BoltzTraP2 26.3.1", "known_error": "In our only tests with gaps over 1 eV in r²SCAN, on three oxides and TiCoSb, whose gaps reach 2.2 eV, it fell short of all 14 measured coefficients, typically by a third."}, "notes": ["BoltzTraP2 interpolated the bands from 398 k-points that symmetry leaves distinct, and misses further points near the edges by about 1 meV.", "Each mass is that of one parabolic band with as many electrons and the same conductivity or Seebeck coefficient.", "The values without an axis are for grains of all orientations side by side.", "While one sign of carrier conducts, the coefficient depends on how the relaxation time changes with energy, and not on its length. The second set of values has scattering in proportion to the density of states, which in doped crystals missed measurements by more, nearly always falling short, and sometimes had the wrong sign.", "Doping only moves the Fermi level in the static crystal's bands, which is crude at 10²¹ per cm³. Phonon drag and polarons are left out, and whether the crystal can be so doped or so heated isn't calculated.", "The remaining notes are on the crystal's structure and ground state.", "In a compound of low-spin Fe, Co or Ni without moments, the gap in r²SCAN+U+rVV10 can be too wide as well as too narrow."], "caution": "Some of these results are doubtful; see the notes after them.", "values": {"net_doping_per_cm3": [1e+18, 1e+19, 1e+20, 1e+21], "seebeck_coefficient_microvolt_per_K": {"300 K": [-640, -442, -249, -92], "600 K": [-736, -538, -341, -161], "900 K": [-791, -597, -400, -212]}, "seebeck_coefficient_with_scattering_by_density_of_states_microvolt_per_K": {"300 K": [-583, -386, -196, -52], "600 K": [-673, -475, -279, -102], "900 K": [-724, -528, -330, -142]}, "seebeck_coefficient_by_axis_microvolt_per_K": {"a": {"300 K": [-640, -442, -249, -92], "600 K": [-736, -538, -342, -161], "900 K": [-791, -598, -400, -212]}, "c": {"300 K": [-639, -441, -248, -91], "600 K": [-734, -536, -340, -160], "900 K": [-791, -596, -399, -211]}}, "conductivity_over_relaxation_time_1e18_per_ohm_m_s": {"300 K": [0.029, 0.29, 2.9, 26], "600 K": [0.026, 0.26, 2.6, 24], "900 K": [0.022, 0.22, 2.2, 20]}, "conductivity_over_relaxation_time_by_axis_1e18_per_ohm_m_s": {"a": {"300 K": [0.033, 0.33, 3.3, 30], "600 K": [0.029, 0.29, 2.9, 27], "900 K": [0.025, 0.25, 2.5, 23]}, "c": {"300 K": [0.022, 0.22, 2.1, 19], "600 K": [0.019, 0.19, 1.9, 17], "900 K": [0.016, 0.16, 1.6, 15]}}, "undoped_seebeck_coefficient_microvolt_per_K": {"900 K": -477}, "undoped_seebeck_coefficient_with_scattering_by_density_of_states_microvolt_per_K": {"900 K": -744}, "undoped_seebeck_coefficient_by_axis_microvolt_per_K": {"a": {"900 K": -437}, "c": {"900 K": -618}}, "undoped_conductivity_over_relaxation_time_1e18_per_ohm_m_s": {"900 K": 0.0023}, "undoped_conductivity_over_relaxation_time_by_axis_1e18_per_ohm_m_s": {"a": {"900 K": 0.0026}, "c": {"900 K": 0.0015}}, "undoped_carriers_of_each_sign_per_cm3": {"900 K": 7.6e+16}, "fermi_level_above_the_conduction_band_bottom_eV": {"300 K": [-0.13, -0.07, 0.0, 0.1], "600 K": [-0.31, -0.2, -0.07, 0.08], "900 K": [-0.53, -0.35, -0.17, 0.03]}, "conductivity_mass_in_electron_masses": {"300 K": [0.96, 0.96, 0.97, 1.1], "600 K": [1.1, 1.1, 1.1, 1.2], "900 K": [1.3, 1.3, 1.3, 1.4]}, "seebeck_mass_in_electron_masses": {"300 K": [3.1, 3.1, 3.1, 3.3], "600 K": [3.3, 3.3, 3.3, 3.4], "900 K": [3.5, 3.5, 3.5, 3.5]}, "highest_power_factor_over_relaxation_time_1e10_W_per_m_K2_s": {"300 K": 24, "600 K": 62, "900 K": 92}, "doping_at_that_power_factor_per_cm3": {"300 K": 4e+20, "600 K": 1e+21, "900 K": 1e+21}, "seebeck_coefficient_at_that_power_factor_microvolt_per_K": {"300 K": -138, "600 K": -161, "900 K": -212}, "gap_of_these_bands_eV": 1.57}, "structure": {"cell": {"a": 2.769, "c": 13.164}, "sites": [["Ni", "3a", 0, 0, 0], ["O", "6c", 0, 0, 0.2616]], "relaxed_in": "r²SCAN+U+rVV10 (U = 2.4 eV on Ni)", "starting_structure": "a calculated one from the Alexandria database"}, "ground_state": {"method": "r²SCAN+U+rVV10", "program": "dft", "energy_above_hull_meV_per_atom": 156, "magnetic_order": "none"}, "notes_on_the_results": {"notes": ["The bands have a gap of 1.57 eV, against a gap of 1.57 eV without spin–orbit coupling.", "Within 0.3 eV of their bottom, the conduction bands have minima at a point near k = (0.28, 0, 0.96) (6 valleys). Here k is in the reciprocal axes of the conventional cell. Valleys with a barrier of under 15 meV between them count as one.", "The undoped values hang on the gap, and the coefficient above all on the assumption that electrons and holes have the same relaxation time. At 900 K they hold only for a perfect crystal, since a real one's defects can outnumber so few carriers. At 900 K the coefficient can be tens of μV/K off, since the sums count no state over 18 kT from the Fermi level. At 300 and 600 K the gap is too wide for the sums to give them.", "The highest power factor is sought among the dopings of 10¹⁷ to 10²¹ per cm³ that give the coefficient the carriers' own sign, and leave the Fermi level within 0.5 eV of the gap. At 600 and 900 K it is still rising at one of those limits."]}, "run_times": {"this_property": ["r²SCAN+U single point, 2 runs (3 atoms): 4 s (320 k-points) and 5 s (1,323 k-points) on 4 vCPUs (AMD EPYC).", "r²SCAN+U single point with band energies, 3 runs (3 atoms, 1,323 k-points): from 5 s (bands at 37 k-points) to 8 s (bands at 215 k-points) on 4 vCPUs (AMD EPYC), summing to 20 s.", "r²SCAN+U+SOC single point with band energies, 3 runs (3 atoms, 320 k-points): from 6 s (bands at 20 k-points) to 12 s (bands at 286 k-points) on 4 vCPUs (AMD EPYC), summing to 27 s.", "BoltzTraP2, band interpolation and Boltzmann transport (3 atoms, 6 bands, 398 irreducible k-points): 13 s on 4 vCPUs (AMD EPYC).", "BoltzTraP2, band interpolation and search for valleys (3 atoms, 6 bands, 398 irreducible k-points): 7 s on 4 vCPUs (AMD EPYC).", "Together these used 5.1 vCPU-minutes."]}}